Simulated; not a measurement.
{"formula": "Bi6RuO12", "space_group": "P-1", "property": "band gap", "method": {"name": "HSE06, without phonons or spin–orbit coupling", "program": "dft", "known_error": "In our one test on a magnet of a 4d or 5d metal HSE06's gap was about 2 eV wider than the measured one, and in 44 magnetic insulators of 3d metals it missed by 0.7 eV on average."}, "notes": ["Whether the gap is direct is judged in the zone of the magnetic cell, which is twice as large as the crystal's primitive cell and folds its bands.", "Spin–orbit coupling, which is left out, may narrow or close this gap.", "In our tests on 266 insulators with bismuth, it took 0.45 eV off the gap in the median, and up to 1.7.", "HSE06 with spin–orbit coupling isn't set up here for magnets.", "The remaining notes are on the crystal's structure and ground state.", "Without a U, r²SCAN can turn an insulating oxide or halide with moments into a metal.", "The magnetic orders were compared without spin–orbit coupling, which is strong on Ru, and can change which is lowest.", "r²SCAN can give a metal moments that are too large, or that the real one lacks, and can choose the wrong order."], "caution": "Some of these results are doubtful; see the notes after them.", "values": {"band_gap_eV": 0.43, "gap_type": "indirect", "least_direct_gap_eV": 0.58, "band_gap_with_spin_orbit_eV": null}, "structure": {"cell": {"a": 6.677, "b": 6.686, "c": 6.745, "alpha": 98.69, "beta": 101.7, "gamma": 100.14}, "sites": [["Bi", "2i", 0.1476, 0.5865, 0.2908], ["Bi", "2i", 0.2913, 0.143, 0.5837], ["Bi", "2i", 0.4176, 0.7076, 0.8532], ["Ru", "1a", 0, 0, 0], ["O", "2i", 0.0144, 0.7153, 0.935], ["O", "2i", 0.0717, 0.977, 0.2894], ["O", "2i", 0.1748, 0.4159, 0.5426], ["O", "2i", 0.2948, 0.0683, 0.9898], ["O", "2i", 0.4255, 0.5514, 0.1772], ["O", "2i", 0.4413, 0.8004, 0.5584]], "relaxed_in": "r²SCAN", "starting_structure": "a calculated one from the Alexandria database"}, "ground_state": {"method": "r²SCAN", "program": "dft", "energy_above_hull_meV_per_atom": 25, "band_gap_eV": 0.0, "band_gap_with_spin_orbit_eV": 0.0, "magnetic_order": "antiferromagnetic"}, "notes_on_the_results": {"notes": ["HSE06 can hold up moments and open a false gap in a compound of a 4d or 5d metal that is really a metal, as many ruthenates and molybdates are.", "The remaining notes are on the crystal's structure and ground state.", "The crystal's relaxation began in space group R-3 with 19 atoms in the primitive cell, and didn't keep that symmetry.", "Against the structure on which the magnetic orders were first compared, the lowest one's relaxation strains the crystal by up to 1.9% and shifts atoms by up to 0.12 Å."]}, "run_times": {"this_property": ["HSE06 single point with band energies, 6 runs (38 atoms, 24 k-points, spin-polarised): from 13 min (bands at 1 k-point) to 27 min (bands at 14 k-points) on 32 vCPUs (AMD EPYC), summing to 2.0 h.", "PBEsol+U single point, 6 runs (38 atoms, 9 k-points, spin-polarised): 21 to 38 s each on 4 vCPUs, summing to 2.7 min.", "PBEsol+U search for the lowest filling of the orbitals (38 atoms, 9 k-points, spin-polarised, light settings): 32 s on 4 vCPUs (AMD EPYC).", "Together these used 65 vCPU-hours."]}}